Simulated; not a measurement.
{"formula": "Ta3Cr2Ru", "space_group": "P4/mmm", "property": "relaxed structure and formation energy", "method": {"name": "r²SCAN", "program": "dft", "known_error": "On magnetic metals in our tests, it missed measured formation enthalpies by 0.08 eV per atom and volumes by 2% on average. Its competing phases and elements may have used any of our builds. Put on one zero, their energies agreed within 0.13 meV per atom in nine of ten, but about one magnetic run in fifty ended in another state."}, "notes": ["A learned potential took the relaxation's first steps, and DFT finished it. No distortion of lower symmetry was looked for, except any that an order of spins or orbitals brings, so the crystal may be unstable against one.", "The values with spin–orbit coupling rest on a further run, with no atom moved and the spins started along c. All the others leave it out.", "The hull is built from a list of measured and predicted phases of these elements, in the same method. Most of those were relaxed by a learned potential and then loosely by DFT, which in a few left the potential's cell as it was.", "In our tests the cohesive energies of 22 transition metals missed by 0.4 eV per atom on average, and a compound carries its elements' errors in proportion.", "The states at the Fermi level are averaged over about 0.1 eV.", "A label such as Ta1 counts that element's sites, in the structure's order.", "The formation energy is relative to bcc Ta, antiferromagnetic bcc Cr and hcp Ru.", "Our list of phases has no other structure of this formula, so none was compared.", "r²SCAN puts the magnetic metals Cr, Fe and Co too low in energy beside many of their compounds, so one that has been made can seem unstable, most of all where that element is among its competing phases. In our tests, the formation energies of CoSb, Co₂P, Zr₂Co, HfCo₂, FeGe, FeSi and Cr₃Si lay about 0.1 to 0.2 eV per atom above measured ones, but those of Pt's alloys with Cr or Fe (CrPt₃, FePt, FePt₃ and Fe₃Pt) lay about as far below.", "r²SCAN can give a metal moments that are too large, or that the real one lacks, and can choose the wrong order."], "values": {"formation_energy_eV_per_atom": -0.17, "energy_above_hull_meV_per_atom": 39, "cohesive_energy_eV_per_atom": 6.36, "band_gap_eV": 0.0, "states_at_fermi_level_per_eV_per_atom": 0.44, "unenhanced_sommerfeld_coefficient_mJ_per_K2_per_mol_of_atoms": 1.03, "density_g_per_cm3": 13.77, "volume_Å3_per_atom": 15.03, "magnetic_order": "ferromagnetic", "kind_of_order_is_decided_in_this_method": true, "net_moment_μB_per_formula_unit": 0.84, "formation_energy_with_spin_orbit_eV_per_atom": -0.18, "band_gap_with_spin_orbit_eV": 0.0, "states_at_fermi_level_with_spin_orbit_per_eV_per_atom": 0.42, "dimensions_of_bonding": 3, "is_polar": false, "nearest_neighbours_Å": {"Ta–Cr": 2.65, "Ta–Ru": 2.73}, "neighbours": {"Ta1": "8 Cr at 2.69 Å and 6 Ta (2 at 3.05 and 4 at 3.10 Å)", "Ta2": "4 Cr at 2.65 Å, 4 Ru at 2.73 Å and 6 Ta (1 at 3.05, 4 at 3.10 and 1 at 3.26 Å)", "Cr": "8 Ta (4 at 2.65 and 4 at 2.69 Å), 5 Cr (4 at 3.10 and 1 at 3.12 Å) and 1 Ru at 3.12 Å", "Ru": "8 Ta at 2.73 Å, 4 Ru at 3.10 Å and 2 Cr at 3.12 Å"}, "lowest_mixture_of_other_formulas": [{"formula": "Ta3Ru", "space_group": "P4/mmm", "share_of_atoms": 0.667, "formation_energy_eV_per_atom": -0.313, "structure_is_from": "Alexandria"}, {"formula": "Cr", "share_of_atoms": 0.333}], "energy_above_that_mixture_meV_per_atom": 39}, "structure": {"cell": {"a": 3.104, "c": 9.363}, "sites": [["Ta", "1a", 0, 0, 0], ["Ta", "2g", 0, 0, 0.3257], ["Cr", "2h", 0.5, 0.5, 0.1666], ["Ru", "1d", 0.5, 0.5, 0.5]], "relaxed_in": "r²SCAN", "before_relaxation": {"source": "a calculated one from the Alexandria database", "space_group": "P4/mmm", "cell": {"a": 3.114, "c": 9.428}, "sites": [["Ta", "1a", 0, 0, 0], ["Ta", "2g", 0, 0, 0.325], ["Cr", "2h", 0.5, 0.5, 0.1664], ["Ru", "1d", 0.5, 0.5, 0.5]]}}, "run_times": {"relaxation_and_ground_state": ["The learned potential PET-OMat, first guess at the structure, which DFT may not use (6 atoms): 12 s on 4 vCPUs (AMD EPYC).", "r²SCAN single point, 11 runs: from 7 s (6 atoms, 384 k-points, light settings) to 23 s (12 atoms, 196 k-points, spin-polarised, light settings) on 4 vCPUs (AMD EPYC), summing to 2.7 min.", "r²SCAN single point, 2 runs (spin-polarised): 15 s (12 atoms, 484 k-points) and 46 s (24 atoms, 96 k-points, light settings) on 16 vCPUs (AMD EPYC).", "r²SCAN relaxation, 3 runs (spin-polarised): from 9 s (6 atoms, 432 k-points, 5 steps) to 20 s (12 atoms, 484 k-points, 3 steps) on 16 vCPUs (AMD EPYC), summing to 41 s.", "r²SCAN single point, 13 runs (spin-polarised, light settings): from 21 s (6 atoms, 384 k-points) to 3.5 min (12 atoms, 200 k-points) on 4 vCPUs (AMD EPYC), summing to 16 min.", "r²SCAN single point with band energies (6 atoms, 968 k-points, bands at 234 k-points, spin-polarised): 14 s on 16 vCPUs (AMD EPYC).", "r²SCAN single point with density of states (6 atoms, 200 k-points, 1,600-point k-mesh for the density of states, spin-polarised): 22 s on 4 vCPUs (AMD EPYC).", "r²SCAN+SOC single point with density of states (6 atoms, 200 k-points, 1,600-point k-mesh for the density of states): 18 s on 16 vCPUs (AMD EPYC).", "Together these used 1.9 vCPU-hours."]}}